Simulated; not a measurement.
{"formula": "YScO3", "space_group": "Ibca", "property": "point defect", "of": {"defect": "interstitial O"}, "method": {"name": "HSE06 supercell at one k-point, with the atoms relaxed from where r²SCAN left them after a search in PBEsol, and corrected for its size, with r²SCAN's changes of energy in a larger supercell of 160 atoms", "program": "VASP 6.6.1, with our DFT code for the band gap and the permittivities, and pydefect 0.10.1 for the correction", "known_error": "This sort of defect wasn't checked systematically, but donors' levels deeper than 0.1 eV were 0.3 eV from measured ones on average, and anion vacancies' 0.5 eV; those tests had no larger supercell and no relaxation in the hybrid."}, "notes": ["Charges from 0 to −2 were calculated, in a supercell of 80 atoms whose images lie 10.2 Å apart. There, at one mean-value k-point, away from Γ, VASP relaxed 18 defect structures with PBEsol, and then, with r²SCAN, the best at each charge that the defect held. A relaxation stops, often at its first step in the second functional, once it is predicted to gain under 4 meV more in the first or 8 meV in the second, and that gain is counted. One that runs out of steps may have up to 50 meV left. The size correction (after Kumagai and Oba) uses a static permittivity of 14.6 to 17.7 by axis.", "Only its likeliest places were calculated, so a lower one may have been missed. Only the nearest neighbours are listed, so longer bonds may be left out.", "The remaining notes are on the crystal's structure and ground state.", "The gap in r²SCAN is typically 20 to 30% too narrow, by our tests."], "caution": "Some of these results are doubtful; see the notes after them.", "structure": {"cell": {"a": 10.187, "b": 10.213, "c": 10.293}, "sites": [["Y", "8d", 0.25, 0.0322, 0], ["Y", "8e", 0, 0.25, 0.0361], ["Sc", "8b", 0.25, 0.25, 0.25], ["Sc", "8c", 0.4626, 0, 0.25], ["O", "16f", 0.1098, 0.1505, 0.8744], ["O", "16f", 0.1163, 0.1082, 0.1616], ["O", "16f", 0.1577, 0.1224, 0.6182]], "relaxed_in": "r²SCAN", "starting_structure": "an ordered model of a disordered alloy, made by putting other elements into a structure from the Materials Project or the Crystallography Open Database and relaxing it with the learned potential PET-OMat"}, "values": {"host_band_gap_eV": 5.64, "stable_charges": [0, -2], "further_charges_may_be_stable": true, "transition_levels": [{"charges": "0/-2", "above_valence_band_eV": 2.24, "below_conduction_band_eV": 3.39}]}, "ground_state": {"method": "r²SCAN", "program": "our DFT code", "energy_above_hull_meV_per_atom": 38, "magnetic_order": "none"}, "notes_on_the_results": {"notes": ["VASP then relaxed the perfect cell and three of the defect's structures in HSE06, on the same lattice. The perfect cell's atoms moved by up to 0.01 Å, which gained 0.01 eV, and the defect's structures were given the same moves beforehand. The valence-band top is the perfect cell's highest level, moved by r²SCAN's step from its k-point to the true top. The gap of 5.64 eV is HSE06's by our DFT code on r²SCAN's structure, plus the 0.02 eV by which relaxing widened it at the cell's k-point.", "With r²SCAN, VASP also relaxed the states that are stable or nearly so in a larger supercell, of 160 atoms whose images lie 14.4 Å apart, and corrected them likewise. That changed their energies by −0.01 eV at 0, −0.01 eV at −1 and −0.13 eV at −2. HSE06 wasn't run in that cell, and its energies at those charges are given the same changes.", "As the Fermi level rises through the gap, the defect's charge goes from 0 to −2. (0/−2) lies 2.24 eV above the valence-band top and 3.39 eV below the conduction-band bottom. It takes more than one electron at once (negative U), and there the charge −1 lies 0.50 eV higher. No positive state was found to be stable in the gap.", "Counting from the valence-band top, the study from r²SCAN's energies, in HSE06's gap of 5.62 eV on r²SCAN's structure, has (0/−2) at 2.11 eV.", "At a charge of −2, it has 2 Sc at 2.03 to 2.09 Å and 2 Y at 2.20 Å. At a charge of 0, it has 1 O at 1.45 Å, and one O atom has moved 0.8 Å away from it.", "The defect's own relaxation in HSE06 gained 0.04 eV at 0, 0.02 eV at −1 and 0.01 eV at −2.", "No run was made at a positive charge, since the search stops where PBEsol shows no level of the defect's own for more holes, so such a state isn't ruled out.", "HSE06 often makes so wide a gap too narrow, by a few tenths of an eV or, in the widest, by over 2 eV, so levels may lie further from one edge or both than is given, and one just inside the true gap may be missed.", "The remaining notes are on the crystal's structure and ground state.", "Another structure of this formula, one from the Materials Project in space group Pnma, lies 23 meV per atom below the crystal."]}, "run_times": {"this_property": ["Our DFT code, r²SCAN single point (40 atoms, 3×3×3 k-mesh): 17 s on 4 vCPUs (AMD EPYC).", "Our DFT code, HSE06 single point with band energies (40 atoms, 16 k-points, bands at 5 k-points): 5.4 min on 16 vCPUs (Intel Xeon).", "Our DFT code, r²SCAN single point with band energies (40 atoms, 32 k-points, bands at 4 k-points): 28 s on 4 vCPUs (Intel Xeon 6975P-C).", "Our DFT code, r²SCAN DFPT Γ-point phonons, permittivity and Born charges with their ground state (40 atoms, 3×3×3 k-mesh, further k-points of its own for the field's response): 7 s on one H100 GPU.", "pydefect, finite-size charge corrections, 15 runs: 2 to 4 s each on 4 vCPUs (AMD EPYC), summing to 43 s.", "Its runs, timed or not, include those on the perfect crystal, and the semilocal search for the defect's structures."]}}